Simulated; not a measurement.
{"series": "Knocking Ti, kicked with one shared ligand, off bare TiN(100), along the normal, after a modification (8 in the cell, or 11.2 per nm²)", "what_changes": "the modifier, and with it the site", "about": "These values are gathered from the members' own records, and the series may have further members that aren't given here. A pair of members is compared in the methods that have both. The methods disagree on it if two put it in opposite orders, each by more than any stated margin, and it's otherwise too close to tell if one is within that margin. Signs are counted likewise. A percentage is null where the mean size is within the margin. Agreement between methods doesn't show that they're right.", "quantities": [{"quantity": "the least kick that takes it off, in eV", "methods_and_checks": ["Molecular dynamics in r²SCAN in VASP, on few k-points, with each threshold found to within 3%. Where surfaces are compared, each has one site, chosen for its few bonds to the host, and beside a foreign atom if any is. It needn't be the easiest site. A group's atoms all get the same velocity, and the threshold for a recoil of just one of them could be quite different. A sample was searched again in other functionals. Three thresholds in r²SCAN were checked against electron-beam damage. A threshold's largest part is the energy to free an atom, which was checked by 24 elements' cohesive energies, without zero-point or spin–orbit terms. In r²SCAN those are a mean of 0.36 eV (6%) off, and the differences between elements 0.51 eV (25%), of which 94% have the right sign. The three thresholds meet the marks that were set beforehand, and those differences miss theirs, of 20%. Neither check has a surface of this sort, so it's unchecked."], "members": [{"member": "N replaced by 2 O: TiO from atom 39, with 6 bonds to O and Ti", "r²SCAN": 10.8}, {"member": "N replaced by O: TiO from atom 49, with 7 bonds to O and Ti", "note": "Ti leaves.", "r²SCAN": 7.14}]}, {"quantity": "the frozen removal energy, in eV", "methods_and_checks": ["In VASP, on few k-points. The energy to take the kicked atoms far away with every atom frozen, theirs and the slab's, as single points on the r²SCAN structure. The slab and the free atoms are each neutral, and each the lowest that a few starting spins led to. The other methods start from r²SCAN's electronic states, and only rVV10 has long-range dispersion. Nothing relaxes, so it's more than a desorption energy. It can't be measured."], "members": [{"member": "N replaced by 2 O: TiO from atom 39, with 6 bonds to O and Ti", "r²SCAN": 11.25, "r²SCAN+rVV10": 11.6, "PBEsol": 11.41, "RPBE": 9.4}, {"member": "N replaced by O: TiO from atom 49, with 7 bonds to O and Ti", "r²SCAN": 8.93, "r²SCAN+rVV10": 9.32, "PBEsol": 9.87, "RPBE": 7.62}], "agreement": {"margin": 0.1, "all methods": {"on_each_member's_sign": {"agree": 2, "disagree": 0}, "on_each_pair's_order": {"agree": 1, "disagree": 0}}, "r²SCAN+rVV10 against r²SCAN": {"on_each_member's_sign": {"agree": 2, "disagree": 0}, "on_each_pair's_order": {"agree": 1, "disagree": 0}, "mean_difference": 0.37, "mean_absolute_difference_as_percent_of_the_mean_size": 3.7, "mean_absolute_difference_in_changes_between_members_as_percent_of_their_mean_size": 1.7}, "PBEsol against r²SCAN": {"on_each_member's_sign": {"agree": 2, "disagree": 0}, "on_each_pair's_order": {"agree": 1, "disagree": 0}, "mean_difference": 0.55, "mean_absolute_difference_as_percent_of_the_mean_size": 5.5, "mean_absolute_difference_in_changes_between_members_as_percent_of_their_mean_size": 33.6}, "RPBE against r²SCAN": {"on_each_member's_sign": {"agree": 2, "disagree": 0}, "on_each_pair's_order": {"agree": 1, "disagree": 0}, "mean_difference": -1.58, "mean_absolute_difference_as_percent_of_the_mean_size": 15.7, "mean_absolute_difference_in_changes_between_members_as_percent_of_their_mean_size": 23.3}}}]}